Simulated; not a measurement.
{"formula": "CsH5P2O6", "space_group": "C2/c", "property": "lattice thermal conductivity", "of": {"temperature_K": 300}, "method": {"name": "harmonic phonons by finite displacements in r²SCAN", "program": "Our DFT code for the forces and phonopy 4.13 for the interpolation, with our own scripts for the force constants and sums", "known_error": "In our tests of r²SCAN, 11 of 136 crystals with a measured structure had an imaginary mode, and in 7 crystals whose lowest mode was at 20i to 73i cm⁻¹, VASP's lay within 9 cm⁻¹ of it."}, "notes": ["Wavevectors q are in the reciprocal axes of the conventional cell. After ≡ comes the shortest equivalent one.", "The remaining notes are on the crystal's structure and ground state.", "The gap in r²SCAN is typically 20 to 30% too narrow, by our tests."], "values": {"conductivity_W_per_m_K": null}, "structure": {"cell": {"a": 10.235, "b": 12.148, "c": 6.894, "beta": 119.06}, "sites": [["Cs", "4e", 0, 0.182, 0.25], ["H", "4e", 0, 0.9011, 0.25], ["H", "8f", 0.1396, 0.3449, 0.8696], ["H", "8f", 0.1879, 0.4325, 0.404], ["P", "8f", 0.2329, 0.4049, 0.0609], ["O", "8f", 0.1129, 0.0984, 0.9245], ["O", "8f", 0.1712, 0.4742, 0.518], ["O", "8f", 0.225, 0.3587, 0.2572]], "relaxed_in": "r²SCAN", "starting_structure": "a calculated one from the Materials Cloud three-dimensional crystals database, as copied in the data set Massive Atomic Diversity"}, "ground_state": {"method": "r²SCAN", "program": "our DFT code", "energy_above_hull_meV_per_atom": 19, "magnetic_order": "none"}, "notes_on_the_results": {"notes": ["No conductivity was calculated, since the Boltzmann equation needs every phonon to be real.", "There are imaginary modes at 6 of the 6 wavevectors that were calculated. The lowest calculated mode is 479i cm⁻¹ at the zone-boundary point q = (1, 0, 0) ≡ (0, 1, 0). It has 72% of its kinetic energy on H, 16% on O and 11% on P. H moves furthest. So the crystal would distort at 0 K, unless zero-point motion prevents it. Heat can make such a structure stable, which harmonic phonons can't show."]}, "run_times": {"this_property": ["Our DFT code, r²SCAN single point (28 atoms, 32 k-points): 22 s on 4 vCPUs (AMD EPYC).", "Our DFT code, r²SCAN single point, 192 runs: from 4 s (28 atoms, 32 k-points) to 49 s (56 atoms, 16 k-points) on 16 vCPUs, summing to 45 min.", "Our DFT code, r²SCAN DFPT permittivity and Born charges with their ground state (28 atoms, 36 k-points, further k-points of its own for the field's response): 15 s on 16 vCPUs (AMD EPYC).", "phonopy, phonon spectrum and thermal properties from given force constants (28 atoms): 9 s on 4 vCPUs (AMD EPYC).", "phonopy, phonon density of states from given force constants (28 atoms): 4 s on 4 vCPUs (AMD EPYC).", "Together these used 12 vCPU-hours."]}}